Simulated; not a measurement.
{"formula": "TiOF", "space_group": "Pmmn", "property": "refractive index and optical absorption", "method": {"name": "r²SCAN+U+rVV10 by independent particles, moved to HSE06's gap, without excitons, local fields, phonons or spin–orbit coupling", "program": "dft", "known_error": "We have no test on magnets, and in our tests on 54 other crystals with direct gaps over 1.2 eV, it missed the refractive index measured below the gap by 3% on average."}, "notes": ["In a magnet one shift for all transitions is crude, and those within an ion's own shell, which colour many such crystals, are missing.", "HSE06 can hold up moments and open a false gap in a compound that is really a metal, as many with one d electron or a mixed valence are.", "The onsets share the error of HSE06's gap. In our tests on seven magnetic oxides of Ti or V, HSE06's gap was 0.9 to 2.2 eV wider than the measured one.", "The remaining notes are on the crystal's structure and ground state.", "r²SCAN+U+rVV10 can choose the wrong magnetic order, or give one to a crystal that really has none.", "A U can give moments to a compound with one d electron that really has none, as it does the metal SrVO₃, and VO₂, whose ions really pair."], "caution": "Some of these results are doubtful; see the notes after them.", "structure": {"origin_choice": 2, "cell": {"a": 3.284, "b": 3.767, "c": 5.47}, "sites": [["Ti", "2a", 0.25, 0.25, 0.1796], ["O", "2b", 0.25, 0.75, 0.0773], ["F", "2b", 0.25, 0.75, 0.6008]], "relaxed_in": "r²SCAN+U+rVV10 (U = 1.4 eV on Ti)", "starting_structure": "a calculated one from the Open Quantum Materials Database"}, "values": {"refractive_index_at_long_wavelengths": 1.89, "electronic_permittivity": 3.57, "refractive_index_at_589_nm": 1.93, "refractive_index_at_589_nm_by_polarisation": {"along a": 1.88, "along b": 2.11, "along c": 1.81}, "birefringence_at_long_wavelengths": 0.254, "birefringence_at_589_nm": 0.299, "abbe_number": null, "onset_of_direct_absorption_at_1_per_μm_eV": 3.15, "onset_above_band_gap_eV": 0.83, "onset_of_direct_absorption_at_10_per_μm_eV": 5.62, "direct_absorption_at_589_nm_per_μm": 0, "efficiency_of_an_ideal_solar_cell_0.5_μm_thick_by_direct_absorption_percent": 5.1}, "ground_state": {"method": "r²SCAN+U+rVV10", "program": "dft", "energy_above_hull_meV_per_atom": 21, "magnetic_order": "antiferromagnetic"}, "notes_on_the_results": {"notes": ["Every transition is moved up by 1.11 eV, which makes the least direct gap 2.39 eV, as in HSE06. The band gap in HSE06 is 2.32 eV, and without phonons nothing is absorbed between the two.", "The transition across r²SCAN+U+rVV10's least direct gap is forbidden or nearly so: its Kane energy 2|p|²/m is under 0.01 eV. The first transition at that point whose mean Kane energy is 1 eV or more lies 2.99 eV higher.", "Direct absorption that is under 1 per μm, but can still matter in a thick piece, begins at the least direct gap of 2.39 eV.", "Some polarisation reaches 1 per μm at 2.50 eV, but from 2.74 to 3.11 eV none does, and only at 3.31 eV do they all. By axis, it is first reached at 3.20 eV along a, 2.50 eV along b and 3.31 eV along c. In between, the strongest absorption falls back to 0.33 per μm, at 3.06 eV.", "Up to 9 eV, the mean ε₂, smoothed by 0.1 eV, has peaks of 0.80 at 3.7 eV, 1.1 at 5.8 eV and 3.2 at 7.2 eV.", "The mean index rises by 0.0445 from 656 to 486 nm, for an Abbe number of 21.0, which doesn't count, since the crystal absorbs at or near those wavelengths.", "The mean indices, the absorption, its onsets and the efficiency are from n and k averaged over the three principal polarisations, whose permittivities are the eigenvalues of the complex tensor. The electronic permittivity is the mean of those eigenvalues in the static limit, and so needn't be the mean index squared.", "Sunlight (AM1.5G) offers 8.6 mA/cm² above the band gap of 2.32 eV, of which a film 500 nm thick on a mirror, with no reflection at its front, absorbs 2.8 by direct transitions. With only the radiative loss of a perfect absorber with that gap, a film's efficiency would be 5.1%.", "A weaker band lies below the main absorption, and the onset at 1 per μm may be either's.", "The remaining notes are on the crystal's structure and ground state.", "The crystal lies 21 meV per atom above another structure of this formula, one from our own calculations in space group Pmn2_1."]}, "run_times": {"this_property": ["HSE06 single point with band energies (12 atoms, 70 k-points, bands at 8 k-points, spin-polarised): 18 s on 16 vCPUs (AMD EPYC).", "r²SCAN+U+rVV10 single point with independent-particle optics (12 atoms, 280 k-points, 70-point k-mesh for the optics, 102 bands, k·p interpolation between the k-points, spin-polarised): 21 s on 16 vCPUs (AMD EPYC).", "r²SCAN+U+rVV10 single point with independent-particle optics (12 atoms, 280 k-points, 1 k-point for the optics, 36 empty bands, spin-polarised): 15 s on 16 vCPUs (AMD EPYC).", "Together these used 14 vCPU-minutes."]}}